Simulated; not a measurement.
{"formula": "Mg0.5Mn0.5Se", "space_group": "P6_3mc", "property": "random alloy", "of": {"alloy": "Mg1-xMnxSe", "x": 0.5}, "method": {"name": "r²SCAN+rVV10 on a special quasirandom cell of 64 atoms, at 0 K and without the entropy of mixing; the gap is HSE06's without spin–orbit coupling, from that cell's highest filled level to its lowest empty one", "program": "The DFT code, and icet 4.0 for the arrangement", "known_error": "In our tests on eight chalcogenides of divalent manganese, HSE06 missed the measured gap by 0.3 eV on average, and was about 1 eV too narrow in the one oxide."}, "notes": ["The gap is that of one small arrangement, whose outermost levels may lie on a few atoms, so it can differ in a larger cell.", "The cell's spins were started in the antiferromagnetic order that was found for MnSe. No other start was tried, so a lower state may exist, and a real alloy's spins may be disordered. The mixing energy is taken from each end member's own lowest state, which for MgSe has no moments.", "Without a U, r²SCAN's gap in a compound with moments on an open d shell can be several times too narrow, or missing.", "r²SCAN+rVV10 can choose the wrong magnetic order for an end member, or give one to a crystal that really has none.", "The distances are means over each shared site's 4 nearest atoms.", "The formation energy is relative to hcp Mg, antiferromagnetic δ-Mn (lower in r²SCAN+rVV10 than its usual form) and trigonal Se."], "values": {"band_gap_eV": 3.37, "mixing_energy_meV_per_atom": 7.5, "interaction_parameter_eV_per_shared_site": 0.06, "formation_energy_eV_per_atom": -1.171, "net_spin_moment_μB_per_atom": 0.0, "mean_sizes_of_spin_moments_in_atomic_spheres_μB": {"Mn": 4.28}, "density_g_per_cm3": 3.87, "volume_Å3_per_atom": 25.43, "volume_above_vegards_law_percent": 0.4, "mean_nearest_neighbour_distances_Å": {"Mg–Se": 2.56, "Mn–Se": 2.53}}, "structure": {"cell": {"a": 4.166, "c": 6.77}, "sites": [[{"Mg": 0.5, "Mn": 0.5}, "2b", "1/3", "2/3", 0], ["Se", "2b", "1/3", "2/3", 0.3768]], "relaxed_in": "r²SCAN+rVV10", "starting_structure": "one between the relaxed MgSe and MnSe, both begun in the structure of MgSe, which is a calculated one from the Materials Project"}, "ground_state": {"method": "r²SCAN+rVV10", "program": "dft", "energy_above_hull_meV_per_atom": 31}, "notes_on_the_results": {"notes": ["Among measured and predicted phases the hull is of MgSe (Fm-3m) and MnSe (P6_3/mmc), and lies 24 meV per atom below the end members in this structure, from which the mixing energy is taken.", "The search for the arrangement kept half of the Mn atoms on the sites of each direction of spin, as a random alloy has them on average. The cell is partly ordered, since its pairs' correlations miss a random alloy's by up to 0.50, so its mixing energy may differ from a random alloy's.", "The structure is the supercell's average, in MgSe's symmetry, and the atoms lie up to 0.06 Å from its sites. A learned potential took the relaxation's first steps, and DFT finished it.", "Another structure of this formula, one built by analogy with a form of MgZnSe₂, in space group Pna2_1, lies 2 meV per atom below the crystal, which counts as a tie, and has nearly the same volume."]}, "run_times": {"this_property": ["r²SCAN+rVV10 single point, 2 runs (4 atoms): 5 s (144 k-points, spin-polarised) and 19 s (486 k-points) on 4 vCPUs.", "r²SCAN+rVV10 single point (64 atoms, 3×3×3 k-mesh, spin-polarised): 5.4 min on 16 vCPUs (Intel Xeon).", "r²SCAN+rVV10 relaxation (4 atoms, 144 k-points, 4 steps): 5 s on 4 vCPUs (AMD EPYC).", "r²SCAN+rVV10 relaxation (64 atoms, 8 k-points, spin-polarised, 4 steps): 4.0 min on 16 vCPUs (Intel Xeon).", "r²SCAN+rVV10 single point with band energies, 2 runs (4 atoms, 144 k-points): 8 s (bands at 64 k-points) and 8 s (bands at 3 k-points) on 4 vCPUs.", "r²SCAN+rVV10 single point with band energies, 2 runs (64 atoms, 3×3×3 k-mesh, spin-polarised): 16 min (bands at 29 k-points) and 24 min (bands at 53 k-points) on 16 vCPUs (Intel Xeon).", "The learned potential PET-OMat, first guess at the structure, which DFT may not use (4 atoms): 10 s on 4 vCPUs (AMD EPYC).", "r²SCAN+rVV10 single point, 11 runs (spin-polarised): from 7 s (4 atoms, 144 k-points) to 20 s (8 atoms, 192 k-points) on 4 vCPUs (AMD EPYC), summing to 2.1 min.", "r²SCAN+rVV10 relaxation (4 atoms, 245 k-points, spin-polarised, 5 steps): 13 s on 4 vCPUs (AMD EPYC).", "r²SCAN+rVV10 relaxation (8 atoms, 48 k-points, spin-polarised, 5 steps): 10 s on 16 vCPUs (AMD EPYC).", "r²SCAN+rVV10 single point with band energies, 3 runs (8 atoms, 192 k-points, spin-polarised): from 11 s (bands at 19 k-points) to 15 s (bands at 78 k-points) on 16 vCPUs (AMD EPYC), summing to 37 s.", "The learned potential PET-OMat, relaxations of the shaken end members, with the choice of their supercell (64 atoms): 83 s on 4 vCPUs (AMD EPYC).", "icet and the learned potential PET-OMat, search for a special quasirandom structure, and its relaxation to start DFT from, 2 runs (64 atoms): 33 to 35 s each on 4 vCPUs (AMD EPYC).", "HSE06 single point with band energies (64 atoms, 4 k-points, bands at 3 k-points, spin-polarised): 8.9 min on 32 vCPUs (Intel Xeon).", "Together these used 18 vCPU-hours.", "Its runs, timed or not, include those on its pure end members."]}}